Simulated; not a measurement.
{"formula": "Rb3Ce2YSe6", "space_group": "C2/m", "property": "refractive index and optical absorption", "method": {"name": "r²SCAN+rVV10 by independent particles, moved to HSE06's gap, without excitons, local fields, phonons or spin–orbit coupling", "program": "dft", "known_error": "We have no test on magnets, and in our tests on 54 other crystals with direct gaps over 1.2 eV, it missed the refractive index measured below the gap by 3% on average."}, "notes": ["Spin–orbit coupling, which is left out, splits a partly filled f shell, and may change the gap and this spectrum markedly.", "The onsets share the error of HSE06's gap. We have no test on such magnets, and in our tests on 44 magnetic insulators of 3d metals HSE06 missed the measured gap by 0.7 eV on average.", "Coordinates of k are in the reciprocal axes of the conventional cell.", "The remaining notes are on the crystal's structure and ground state.", "r²SCAN leaves the 4f electron of trivalent Ce at the Fermi level, which can make an insulator a metal. A partly filled 4f shell has several states in r²SCAN, and a calculation can end in one that is up to 0.1 eV per atom above the lowest.", "r²SCAN+rVV10 can choose the wrong magnetic order, or give one to a crystal that really has none."], "caution": "Some of these results are doubtful; see the notes after them.", "values": {"refractive_index_at_long_wavelengths": 2.06, "electronic_permittivity": 4.22, "refractive_index_at_589_nm": 2.12, "refractive_index_at_589_nm_by_polarisation": {"perpendicular to the ab plane": 2.05, "along b": 2.15, "along a": 2.15}, "birefringence_at_long_wavelengths": 0.088, "birefringence_at_589_nm": 0.103, "abbe_number": 24, "onset_of_direct_absorption_at_1_per_μm_eV": 3.23, "onset_above_band_gap_eV": 0.29, "onset_of_direct_absorption_at_10_per_μm_eV": 5.11, "direct_absorption_at_589_nm_per_μm": 0, "efficiency_of_an_ideal_solar_cell_0.5_μm_thick_by_direct_absorption_percent": 1.5}, "structure": {"cell": {"a": 7.497, "b": 12.985, "c": 8.274, "beta": 107.59}, "sites": [["Rb", "2a", 0, 0, 0], ["Rb", "4g", 0, 0.3314, 0], ["Ce", "4h", 0, 0.1664, 0.5], ["Y", "2d", 0, 0.5, 0.5], ["Se", "4i", 0.2432, 0, 0.7017], ["Se", "8j", 0.229, 0.3378, 0.7009]], "relaxed_in": "r²SCAN+rVV10", "starting_structure": "a calculated one from the Alexandria database"}, "ground_state": {"method": "r²SCAN+rVV10", "program": "dft", "energy_above_hull_meV_per_atom": 3, "magnetic_order": "antiferromagnetic", "kind_of_order_is_decided_in_this_method": false}, "notes_on_the_results": {"notes": ["Every transition is moved up by 2.18 eV, which makes the least direct gap 3.21 eV, as in HSE06. The band gap in HSE06 is 2.95 eV, and without phonons nothing is absorbed between the two.", "The transition across r²SCAN+rVV10's least direct gap, at the zone-boundary point k = (0, 1, 0), is weak: its Kane energy 2|p|²/m is 0.01 eV, as a mean over polarisations. The first transition at that point whose mean Kane energy is 1 eV or more lies 1.93 eV higher.", "Some polarisation reaches 1 per μm at 3.23 eV, but from 3.35 to 3.55 eV none does, and only at 3.90 eV do they all. The first polarisation lies along a and the last nearly perpendicular to the ab plane, 83° apart. In between, the strongest absorption falls back to 0.54 per μm, at 3.39 eV.", "Up to 10 eV, the mean ε₂, smoothed by 0.1 eV, has peaks of 6.5 at 5.9 eV and 7.4 at 8.5 eV.", "Sunlight (AM1.5G) offers 2.2 mA/cm² above the band gap of 2.95 eV, of which a film 500 nm thick on a mirror, with no reflection at its front, absorbs 0.6 by direct transitions. With only the radiative loss of a perfect absorber with that gap, a film's efficiency would be 1.5%. That is as uncertain as the absorption near the edge.", "The shift exceeds the gap that it corrects, so the strength of the absorption near the edge is uncertain. Where that absorption is strong, the index is uncertain too, even at long wavelengths. In a magnet one shift for all transitions is crude, and those within an ion's own shell, which colour many such crystals, are missing. r²SCAN+rVV10 misplaces the f levels of Ce, so the transitions from or to them are unreliable.", "A weaker band lies below the main absorption, and the onset at 1 per μm may be either's.", "The remaining notes are on the crystal's structure and ground state.", "The magnetic order is undecided, since the lowest states are too close to rank with confidence.", "The gap depends on the order: in r²SCAN+rVV10 and on the same k-points, another state, with a net moment of 2.0 μB per formula unit, has a gap that is 0.10 eV narrower.", "Beside the open 4f shell of trivalent Ce, the gap in r²SCAN+rVV10 usually opens at the 4f levels, and one of this size was typically a third of HSE06's in our tests."]}, "run_times": {"this_property": ["HSE06 single point with band energies (12 atoms, 3×3×3 k-mesh, bands at 6 k-points, spin-polarised): 7.0 min on 16 vCPUs (Intel Xeon).", "r²SCAN+rVV10 single point with independent-particle optics, 2 runs (12 atoms, 100 k-points, spin-polarised): 2.4 min (1 k-point for the optics, 49 empty bands) and 13 min (96 empty bands, k·p interpolation between the k-points) on 16 vCPUs (Intel Xeon).", "Together these used 6.0 vCPU-hours."]}}